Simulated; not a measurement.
{"formula": "Rb3AlO3", "space_group": "C2/m", "property": "spin–orbit splittings at the band edges", "method": {"name": "r²SCAN with spin–orbit coupling", "program": "dft", "known_error": "In our tests on 11 semiconductors with no atom heavier than tellurium, r²SCAN's split-off energies were typically 5% under the measured ones (in Carrier and Wei, arXiv:cond-mat/0403409), while its gaps are usually too narrow, and its spin splittings have had only one test against measurement (Sakano et al., arXiv:1205.3005)."}, "notes": ["The bands, and so the gap, were made self-consistent with spin–orbit coupling, with no atom moved.", "The crystal has an inversion, which with time reversal keeps every level twofold, so no band's spins are split.", "The remaining notes are on the crystal's structure and ground state.", "The gap in r²SCAN is typically 20 to 30% too narrow, by our tests."], "caution": "The crystal's structure or ground state is in some doubt; see the notes after the results.", "structure": {"cell": {"a": 7.27, "b": 11.414, "c": 6.773, "beta": 104.38}, "sites": [["Rb", "4g", 0, 0.1974, 0], ["Rb", "4h", 0, 0.268, 0.5], ["Rb", "4i", 0.3701, 0, 0.1528], ["Al", "4i", 0.1566, 0, 0.6457], ["O", "4i", 0.0979, 0, 0.3662], ["O", "8j", 0.226, 0.3735, 0.2387]], "relaxed_in": "r²SCAN", "starting_structure": "a calculated one from the Materials Project"}, "values": {"r²SCAN_gap_without_the_coupling_eV": 3.42, "r²SCAN_gap_with_the_coupling_eV": 3.42, "valence_top_at": "Γ", "conduction_bottom_at": "Γ", "valence_spin_splitting_meV": 0, "valence_spin_splitting_coefficient_α_eV_Å": 0, "conduction_spin_splitting_meV": 0, "conduction_spin_splitting_coefficient_α_eV_Å": 0}, "ground_state": {"method": "r²SCAN", "program": "dft", "energy_above_hull_meV_per_atom": 0, "magnetic_order": "none"}, "notes_on_the_results": {"notes": ["Without the coupling, the valence edge at Γ has three levels within 123 meV. With it, the second pair of levels there lies 40 meV lower than the first, and the third 123 meV lower. The closest fit to one threefold level has a split-off energy of under 1 meV. That doesn't count as a value, since unrelated levels can fit so small an energy by chance.", "Without the coupling, the conduction edge isn't a threefold level that lies clear of the other bands, so it gets no split-off energy.", "The remaining notes are on the crystal's structure and ground state.", "Learned potentials relaxed some other structures of this formula and put them higher, and DFT didn't calculate them, so one may still be lower."]}, "run_times": {"this_property": ["r²SCAN+SOC single point with band energies (14 atoms, 32 k-points, with a search for the band edges over many further k-points): 13 s on 16 vCPUs (AMD EPYC)."]}}